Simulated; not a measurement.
{"formula": "CdCr2Se4", "space_group": "Fd-3m", "property": "the thermal expansion, the Grüneisen parameter, and the volume and bulk modulus when warm", "method": {"name": "quasi-harmonic phonons, starting from the crystal as relaxed in r²SCAN", "program": "The DFT code; the learned potential PET-OMat", "settings": {"functional": "PBEsol", "axes": false}, "run_in": "PBEsol", "by_quantity": ["bulk modulus: PBEsol, Reuss's bound at 300 K, on the crystal relaxed again in that", "Grüneisen parameter, linear thermal expansion: PBEsol, quasi-harmonic to first order, at 300 K, on the crystal relaxed again in that", "heat capacity: PBEsol, quasi-harmonic to first order, at constant pressure, with the electrons' part, if any, at 300 K, on the crystal relaxed again in that", "mean linear thermal expansion: PBEsol, quasi-harmonic to first order, on the crystal relaxed again in that"], "in_general": "Phonons at a few wavevectors are calculated with the crystal pulled and pushed, after relaxing it in the chosen functional. Grüneisen's relation gives the expansion, at the volume of 0 K. Further anharmonicity and magnetic disorder are left out. For 50 simple crystals at 300 K, PBEsol and r²SCAN were typically 5–10% off measurement, and one time in ten a quarter off (Adachi, 2009; Corruccini and Gniewek, 1961; others). The DFT code gives the forces and stresses. Our own scripts take the compliance and the phonons by finite differences, and sum over the modes. Learned potentials, on structures that they relaxed, usually guide the choice of wavevectors and swelling.", "caveats": ["Learned potentials only chose its wavevectors and screened its stability.", "This first-order formula was chosen here over the full quasi-harmonic one because it matched measured expansions better, and this crystal may have been among those compared."]}, "values": {"mean_linear_thermal_expansion_at_300_K_by_PBEsol_in_10⁻⁶/K": 8.4, "mean_linear_thermal_expansion_from_300_to_1000_K_by_PBEsol_in_10⁻⁶/K": 8.9, "mean_Grüneisen_parameter_at_300_K_by_PBEsol": 1.06, "thermal_pressure_coefficient_at_300_K_by_PBEsol_in_MPa/K": 1.89, "Reuss_bulk_modulus_at_300_K_by_PBEsol_in_GPa": "72.9 (and 75.6 at 0 K without vibrations)", "heat_capacity_at_constant_pressure_at_300_K_by_PBEsol_in_J/(K·mol_of_atoms)": 23.7, "volume_at_300_K_with_vibrations_by_PBEsol_in_Å³_per_atom": "21.92 (and 21.73 without them)", "mean_linear_thermal_expansion_at_300_K_in_the_full_quasi-harmonic_approximation_by_PBEsol_in_10⁻⁶/K": 8.8, "share_of_the_positive_part_of_the_expansion_at_300_K_that_modes_with_a_negative_Grüneisen_parameter_cancel_by_PBEsol_in_%": 5}, "structure": {"origin_choice": 2, "cell": {"a": 10.81}, "sites": [["Cd", "8a", 0.125, 0.125, 0.125], ["Cr", "16d", 0.5, 0.5, 0.5], ["Se", "32e", 0.2646, 0.2646, 0.2646]], "relaxed_in": "r²SCAN", "starting_structure": "a measured one from the Crystallography Open Database"}, "notes_on_the_results": {"notes": ["Thermal expansion, quasi-harmonic to first order, in the DFT code with PBEsol, after relaxing the crystal again in that method, to 21.73 Å³ per atom. Its largest moment there is 2.80 μB, where r²SCAN gave 2.96. The phonons are frozen waves at 3 special wavevectors, in supercells of up to 56 atoms, with the crystal pulled and pushed by up to 0.8%. As a check, a set that samples the zone more coarsely (one special wavevector, in a supercell of 28 atoms) gives a mean coefficient of 8.2 × 10⁻⁶/K and a mean Grüneisen parameter of 1.02. Both sets were chosen by the learned potential PET-OMat, which gives 12.4 × 10⁻⁶/K for the mean coefficient, on a structure that the potential relaxed and DFT didn't.", "At 300 K the mean linear coefficient is 8.4 × 10⁻⁶/K. The mean coefficient is 4.8 at 100 K, 7.6 at 200 K, 8.8 at 400 K, 8.9 at 500 K, 9.0 at 700 K, 9.1 at 1000 K and 9.1 at 1300 K, and averages 8.9 from 300 to 1000 K. The modes and the stiffness are kept as at 0 K, so a real crystal's coefficient usually rises further when hot.", "At 300 K the coefficient is the mean Grüneisen parameter, 1.06, times the heat capacity, 1.79 J/(K cm³), over three times the bulk modulus, 74.4 GPa by Reuss's bound, all at the volume that zero-point motion gives at 0 K. The first two multiply to the thermal pressure coefficient, by which the pressure rises at fixed volume: 1.89 MPa/K. The full quasi-harmonic approximation, which lets the crystal soften as it swells and here, as a simplification, takes each frequency as a straight line in the strain, gives 8.8 × 10⁻⁶/K, which is no surer.", "The lowest third of the modes, at 85 cm⁻¹ on average and with 53% of their kinetic energy on Se, have a Grüneisen parameter of 0.30, and add 0.8 × 10⁻⁶/K to the mean coefficient. For the middle third (167 cm⁻¹, 85% on Se) those are 1.40 and 3.7, and for the highest (251 cm⁻¹, 65% on Cr) 1.54 and 3.9. In the coarser set of wavevectors the parameters differ from these by up to 0.09, and the frequencies by up to 1%. Modes with a negative Grüneisen parameter cancel 5% of what the rest adds. In the coarser set that share is 7%.", "Zero-point motion changes the static crystal's volume by +0.40%, and warming to 300 K by a further +0.49%, which makes 21.92 Å³ per atom. That takes the bulk modulus from the static crystal's 75.6 GPa to 72.9. The heat capacity at 300 K is 23.5 J/(K·mol of atoms) at constant volume, and 23.7 at constant pressure.", "The calculated modes' frequencies follow, in cm⁻¹ at the volume of 0 K, with each one's Grüneisen parameter under an even pressure in brackets. At q = (1/2, 0, 0), which stands for 25.0% of the zone: 2 × 35 (−0.38), 62 (1.17), 2 × 71 (−0.48), 82 (0.93), 2 × 82 (0.49), 84 (0.35), 91 (−0.39), 2 × 96 (0.65), 125 (0.38), 135 (0.36), 2 × 136 (1.21), 145 (0.89), 149 (1.17), 149 (1.14), 156 (1.08), 2 × 159 (1.36), 180 (1.69), 2 × 188 (1.87), 199 (1.62), 2 × 207 (1.95), 221 (1.64), 228 (1.60), 232 (1.80), 235 (1.74), 235 (1.57), 2 × 239 (1.52), 2 × 258 (1.52), 271 (1.27), 2 × 272 (1.30), 273 (1.46), 282 (1.56). At q = (1/2, 1/2, 0), which stands for 50.0% of the zone: 40 (−0.95), 49 (−0.17), 63 (−0.36), 68 (−0.14), 79 (0.17), 81 (0.80), 82 (0.25), 85 (−0.40), 85 (1.01), 94 (1.26), 98 (0.54), 114 (0.60), 116 (0.67), 132 (0.47), 135 (1.06), 139 (0.76), 142 (1.26), 146 (1.19), 148 (1.10), 149 (1.14), 155 (1.29), 161 (1.26), 182 (1.54), 188 (1.78), 192 (1.92), 199 (1.76), 203 (1.91), 203 (1.90), 223 (1.62), 229 (1.64), 232 (1.59), 234 (1.71), 234 (1.73), 243 (1.54), 246 (1.49), 253 (1.42), 259 (1.50), 263 (1.56), 267 (1.46), 274 (1.45), 277 (1.28), 277 (1.54). At W, which stands for 25.0% of the zone: 2 × 61 (−0.48), 2 × 61 (−0.50), 2 × 79 (0.43), 2 × 86 (1.15), 2 × 96 (0.13), 2 × 118 (1.14), 2 × 118 (0.97), 2 × 128 (0.67), 2 × 142 (0.95), 2 × 149 (1.12), 2 × 158 (1.28), 2 × 187 (1.59), 2 × 196 (1.89), 2 × 198 (1.91), 2 × 227 (1.65), 2 × 232 (1.67), 2 × 241 (1.55), 2 × 252 (1.43), 2 × 261 (1.56), 2 × 267 (1.34), 2 × 271 (1.61). Here q is in the reciprocal axes of the conventional cell.", "In DFT the crystal is stable at the wavevectors that were calculated, near the volume that zero-point motion gives it, and hasn't been tested elsewhere. The electrons are smeared by 0.25 eV, which can hide an instability that comes from states near the Fermi level. The crystal is stable throughout the zone in the learned potential PET-OMat, on a structure that the potential relaxed and DFT didn't. Left out are defects, melting and other changes of phase, and any anharmonicity beyond the modes' shift with strain. The spins keep their order at 0 K, so what its loss does to the volume, which makes Invar and other magnets shrink, is left out too."]}, "run_times": {"this_calculation": ["PBEsol single point, 11 runs (14 atoms, spin-polarised): from 20 s (3×3×3 k-mesh) to 58 s (5×5×5 k-mesh) on 4 vCPUs (Intel Xeon), summing to 6.0 min.", "PBEsol single point, 40 runs (spin-polarised): from 2.2 min (28 atoms, 60 k-points) to 21 min (56 atoms, 3×3×3 k-mesh) on 16 vCPUs, summing to 7.2 h.", "PBEsol relaxation (14 atoms, 4×4×4 k-mesh, spin-polarised, 5 steps): 2.0 min on 4 vCPUs (Intel Xeon).", "The learned potential PET-OMat, relaxation, and quasi-harmonic phonons in supercells (14-atom unit cell): 69 s on 4 vCPUs (AMD EPYC).", "Together these used 115 vCPU-hours."]}}